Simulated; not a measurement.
{"formula": "ScTa2Ir9", "space_group": "P4/mmm", "property": "optical response and colour of a metal", "method": {"name": "r²SCAN", "program": "dft", "known_error": "In our tests on 21 metals, its reflectance near 633 nm missed the measured one by 4 percentage points in the median, but by 19 to 28 in copper, TiN and AuAl₂, and in an earlier test by 38 in VN."}, "notes": ["The spectrum is that of independent particles, without local fields or spin–orbit coupling. The free electrons' damping isn't calculated, but taken as 0.1 eV. The transitions between bands are smeared by 0.1 eV, and their lifetimes, which would smooth peaks and dips, are left out.", "A reflectance is a flat surface's at normal incidence, and the colour is that of its mirror reflection in daylight. They and ε are means over polarisations. The film is free-standing and has that mean ε, and the sunlight is AM1.5G. The sphere is far smaller than the wavelength, and a value for a range is a mean over photon energy. The dip is the lowest clear local minimum from 390 to 750 nm, and its place is only rough.", "The lowest plasmon is taken as the first energy at which ε₁ rises through zero with an ε₂ under 2, or under 5 if that zero is sharp. The strongest peak of energy loss can lie far higher. Over 8 eV ε₁ often grazes zero, so the plasmon can be many eV wide, and another zero could have counted. Its energy hasn't been tested against measurement."], "values": {"unscreened_plasma_energy_of_free_electrons_eV": 5.23, "least_unscreened_plasma_energy_over_polarisations_eV": 4.96, "polarisation_of_plasmon_and_onset": "none, as they are those of the mean ε", "lowest_plasmon_eV": 13.96, "interband_onset_eV": null, "reflectance_percent": {"450 nm": 59, "550 nm": 53, "633 nm": 50, "650 nm": 49}, "permittivity_at_633_nm": {"ε1": 15, "ε2": 21}, "dip_in_reflectance": {"wavelength_nm": 690, "reflectance_percent": 48}, "interband_ε2": {"0.5 eV": 39, "0.75 eV": 28, "1 eV": 28, "1.25 eV": 39, "1.5 eV": 25, "2 eV": 22, "3 eV": 28, "5 eV": 13}, "colour_CIELAB": {"L*": 78, "a*": -1, "b*": -5, "C*": 5}, "sunlight_absorbed_by_an_opaque_piece_percent": 41, "daylight_through_a_10_nm_film_percent": 16, "width_of_hyperbolic_range_eV": 0.0, "absorption_of_a_small_sphere_in_water_um2_per_um3": {"400 to 700 nm": 7.2, "700 to 1350 nm": 4.8}, "mean_interband_ε2_from_800_to_2500_nm": 31}, "structure": {"cell": {"a": 3.906, "c": 11.706}, "sites": [["Sc", "1a", 0, 0, 0], ["Ta", "2g", 0, 0, 0.3306], ["Ir", "1c", 0.5, 0.5, 0], ["Ir", "2e", 0, 0.5, 0.5], ["Ir", "2h", 0.5, 0.5, 0.3351], ["Ir", "4i", 0, 0.5, 0.1713]], "relaxed_in": "r²SCAN", "starting_structure": "a guess, made by putting other elements into another crystal's structure, and relaxing or resizing it with learned potentials"}, "ground_state": {"method": "r²SCAN", "program": "dft", "energy_above_hull_meV_per_atom": 0, "magnetic_order": "none"}, "notes_on_the_results": {"notes": ["The free electrons' plasma energy is 5.23 eV (5.4 across c and 5.0 along c). The mean ε₁ first rises through zero at 0.97 eV, but with an ε₂ of 30 that is too damped to count as a plasmon. The lowest zero that is sharp, or has little loss, is the plasmon at 13.96 eV.", "Up to 8 eV, the mean ε₂ of the transitions between bands has local peaks of 40 at 1.2 eV and 33 at 3.4 eV. It is already over 1 at 0.3 eV, the lowest energy that is looked at, so no onset is given. A clear window, in which it stays under 1 just above the plasmon, is looked for only where the plasmon lies under 5 eV.", "Between 0.5 and 5 eV, a small sphere of it in water absorbs with its most prominent peak at 1.64 eV, where its cross-section for each volume is 7.7 μm² per μm³ and ε is 2.9 + 20i for the polarisation that absorbs most. By 5 eV that cross-section has risen further, to 35. The sphere's plasmon needs ε₁ near −3.5 and a small ε₂.", "From 1.52 eV to 1.57 eV, ε₁ is negative for one polarisation and positive for another. But to count as hyperbolic it has to be larger in size than ε₂ in both, and no such range is 0.05 eV wide. Within that stretch it comes nearest at 1.55 eV, where ε is 0.99 + 24i across c and −0.84 + 23i along c."]}, "run_times": {"this_property": ["r²SCAN single point with independent-particle optics (12 atoms, 324 k-points, 162-point k-mesh for the optics, 212 bands, k·p interpolation between the k-points): 3.0 min on 4 vCPUs (AMD EPYC)."]}}